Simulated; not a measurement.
{"formula": "Cu2ZnIrO6", "space_group": "R3", "property": "magnetic ground state among collinear orders", "method": {"name": "r²SCAN", "program": "The DFT code, and the DFT code for spin–orbit coupling, in r²SCAN's locally collinear form", "known_error": "On oxides and halides that come out as metals without a U in our tests, it told rightly whether a magnet has a net moment or is an antiferromagnet in 25 of 44, and gave moments to 32 of 38 that have no magnetic order. Its competing phases and elements may have used any of our builds. Put on one zero, their energies agreed within 0.13 meV per atom in nine of ten, but about one magnetic run in fifty ended in another state."}, "notes": ["The moments are spins alone, and a site's is that within a sphere whose radius is about 0.4 of its atom's shortest bond. That holds only a third to three quarters of a 4d or 5d ion's spin.", "A label such as Cu1 counts that element's sites, in the structure's order.", "The values with spin–orbit coupling rest on a further run, with no atom moved and the spins started along c. All the others leave it out.", "r²SCAN binds monovalent Cu in oxides too weakly against divalent Cu and the metal, by about 0.1 eV for each Cu atom in our test against measurement. So it makes Cu₂O unstable against CuO and Cu, though the real one is stable.", "Without a U, r²SCAN can turn an insulating oxide or halide with moments into a metal.", "The magnetic orders were compared without spin–orbit coupling, which is strong on Ir, and can change which is lowest.", "r²SCAN can give a metal moments that are too large, or that the real one lacks, and can choose the wrong order."], "caution": "Some of these results are doubtful; see the notes after them.", "structure": {"cell": {"a": 5.074, "c": 13.63}, "sites": [["Cu", "3a", 0, 0, 0], ["Cu", "3a", 0, 0, 0.4859], ["Zn", "3a", 0, 0, 0.2086], ["Ir", "3a", 0, 0, 0.6882], ["O", "9b", 0.0153, 0.7073, 0.5958], ["O", "9b", 0.0241, 0.3474, 0.7574]], "relaxed_in": "r²SCAN", "starting_structure": "a calculated one from the Alexandria database"}, "values": {"magnetic_order": "ferrimagnetic", "kind_of_order_is_decided_in_this_method": true, "net_moment_μB_per_formula_unit": 1.0, "magnetisation_T": 0.12, "site_moments_μB": {"Cu1": -0.78, "Cu2": 0.61, "Ir": 0.57, "O2": 0.08}, "spin_polarisation_at_fermi_level_percent": -97, "whole_band_gap_of_the_insulating_spin_eV": 0.36, "with_spin_orbit": {"sizes_of_spin_moments_μB": {"Cu": {"from": 0.63, "to": 0.81}, "Ir": 0.41}, "net_spin_moment_μB_per_formula_unit": 0.6}, "without_it_on_the_same_k_points": {"sizes_of_spin_moments_μB": {"Cu": {"from": 0.63, "to": 0.8}, "Ir": 0.58}, "net_spin_moment_μB_per_formula_unit": 1.0}, "list_of_orders": [{"order": "the ground state's order (spins opposed in none of the Cu2–Ir pairs at 2.76 Å, all of the Cu1–Ir pairs at 2.94 Å, none of the Cu2–Ir pairs at 3.43 Å and all of the Cu1–Cu2 pairs at 3.83 Å)", "energy_meV_per_magnetic_atom": 0}, {"order": "spins opposed in none of the Cu2–Ir pairs at 2.76 Å, 2/3 of the Cu1–Ir pairs at 2.94 Å, 2/3 of the Cu2–Ir pairs at 3.43 Å and 2/3 of the Cu1–Cu2 pairs at 3.83 Å", "energy_meV_per_magnetic_atom": 27}, {"order": "spins opposed in none of the Cu2–Ir pairs at 2.76 Å, 2/3 of the Cu1–Ir pairs at 2.94 Å, 1/3 of the Cu2–Ir pairs at 3.43 Å and 2/3 of the Cu1–Cu2 pairs at 3.83 Å", "energy_meV_per_magnetic_atom": 27}, {"order": "spins opposed in all of the Cu2–Ir pairs at 2.76 Å, all of the Cu1–Ir pairs at 2.94 Å, none of the Cu2–Ir pairs at 3.43 Å and none of the Cu1–Cu2 pairs at 3.83 Å", "energy_meV_per_magnetic_atom": 31}]}, "ground_state": {"method": "r²SCAN", "program": "The DFT code, and the DFT code for spin–orbit coupling, in r²SCAN's locally collinear form", "energy_above_hull_meV_per_atom": 80}, "notes_on_the_results": {"notes": ["By their coarse meshes of k-points, the list's energies can be several meV off.", "The polarisation is averaged over about 0.1 eV, and is negative since it favours the minority spin.", "Spins are parallel out to 2.76 Å, and opposed in all of the Cu1–Ir pairs at 2.94 Å and in none of the Cu2–Ir pairs at 3.43 Å.", "This is the lowest state found from 17 collinear starts. The list's distances and energies, per Cu or Ir atom, are from rougher runs with fewer k-points, on the structure relaxed from parallel spins. Some spins of a parallel start turned over by themselves, so there is no relaxed parallel state to compare with. The list leaves out further states, from +33 up.", "It is a half-metal, with its gap in the majority spin.", "With spin–orbit coupling, Ir's spin density can point many ways within each atom, and r²SCAN has no unique form for that. The run with it takes the locally collinear form, which follows the spin's direction at each point. The gap and Ir's spin can depend strongly on that choice, and on the code. The projected form, which is the DFT code's default and takes only the spin along one axis, tends to give narrower gaps, and the multicollinear form wider ones. None is known to be the most accurate.", "The integral of the spin density's size, whatever its direction, is 2.90 μB per formula unit with the coupling and 3.12 without it."]}}